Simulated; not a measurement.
{"material": "amorphous SiO₂/largely crystalline HfO₂ with an oxide layer of 75% Pa and 25% In", "family": "dipole layers between amorphous silica and largely crystalline hafnia", "design": {"dopant": "In", "codopant": "Pa", "share": 75}, "added_cations_1e14_per_cm2": {"In": 1.81, "Pa": 5.44}, "method": "Learned potentials made this structure. NEP89 quenched the two films, and PET-MAD relaxed them, and then, with every mass set to 25 u, melted the middle of the stack at 5000 K, held it at 3200 K for 4.5 ps, cooled it to 1400 K in 9 ps and then to 100 K, and relaxed it. r²SCAN at 500 eV (PAW, Γ point, dipole correction) then relaxed it for up to 12 steps, towards 0.12 eV/Å. Atoms tagged 0 stayed where the potentials put them, and those tagged 2 moved as one body. The undoped stacks' and crystalline oxides' values were calculated beforehand in the DFT code, with the same PAW files. A threshold shift is the vacuum step of a blank, which is the same stack with a layer of HfO₂, less this stack's.", "check_against_measurements": "This method missed its check: for six elements, differences between mean shifts were 0.32 V off, where 0.25 was allowed and predicting no change gives 0.44. That supports a large change's direction, and not its size. The other quantities are unchecked. No measured shift was compared for In. No measured shift was compared for Pa.", "limits": "There is no silicon channel, gate metal or fixed charge, and the layer was put at the interface by hand. The potentials have no explicit long-range electrostatics. PET-MAD's energies favour large dipoles more than r²SCAN's do, so it probably exaggerates differences between layers. The slab's free faces can set its gap. The melt's height is fixed by an assumed volume for each oxide, which the added thickness mostly repeats.", "note": "This is one small glass. Its step scatters from glass to glass by 0.6 to 1.2 V, depending on the layer, so only the mean of many is a prediction. A state's shares are as the DFT code divides it among the atoms, and another division would give other shares.", "zero_of_the_shifts": "The blank only adds HfO₂ to HfO₂, which should shift nothing, yet its vacuum step lies 0.26 ± 0.05 V from that of the stack with no layer, for an unknown cause. So the zero of these shifts is unsure by about that much, and those from the blank were mostly more negative than the measured ones. This layer's mean shift is negative from the blank and positive from the stack with no layer, so the calculation doesn't show which way it moves a threshold.", "threshold_shift_of_all_cells_V": {"mean": -0.176, "standard_error": 0.06, "cells": 127, "mean_from_the_stack_with_no_layer": 0.085}, "r2SCAN": {"vacuum_step_hafnia_less_silica_eV": -1.928, "slab_gap_eV": 3.165, "highest_filled_state_shares": {"O": 0.94, "Si": 0.0, "Hf": 0.02, "Pa": 0.03, "In": 0.0}, "lowest_empty_state_shares": {"O": 0.09, "Si": 0.0, "Hf": 0.0, "Pa": 0.9, "In": 0.0}, "threshold_shift_V": 0.032, "largest_force_left_eV_per_angstrom": 0.064, "dopants": {"In": {"effective_coordination_number": 5.12, "oxygen_bond_angstrom": 2.164, "share_of_its_oxygens_on_Si": 0.42, "share_of_its_oxygens_on_Hf": 0.58}, "Pa": {"effective_coordination_number": 5.89, "oxygen_bond_angstrom": 2.202, "share_of_its_oxygens_on_Si": 0.2, "share_of_its_oxygens_on_Hf": 0.7}}, "Si_O_Si_bridges": 41, "oxygens_on_one_Si": 14, "O_O_bonds": 0}, "structure_from_the_learned_potentials": {"cell_angstrom": [10.5, 10.5, 30.0], "elements": "O O O O Si Si O Si Si Si Si O O Si O O O O Si O O O Si O O O Si Si O Si Si Si Si O O O O Si O O O Si O Si O O O O Si O O O O O O Si Si O Si O O O O O Si O O O O Si O O Hf O O O O O O O O O O O O O O Hf O Hf O Hf O O Hf O O O O O Hf Hf O Hf O O O O O Hf O Hf Hf Hf O Hf O Hf O Hf O O O O O O Hf Hf Hf O Hf O O O Hf Hf Hf O O O O Hf Hf O O Pa O O O O Pa In O Pa Pa In O O O O O O O Pa Pa O O O O O", "tags": "11100110101111110100100100100100010101110111101110000011010011101010010111211112112221122211221212112121222222211222121212121112221211212112111211111111111111111111111111", "positions_angstrom": [[1.772, 3.139, 10.527], [8.161, 9.463, 21.089], [1.114, 5.589, 11.12], [1.158, 9.436, 7.38], [10.282, 9.322, 8.186], [8.384, 10.277, 13.455], [7.067, 4.211, 12.723], [3.871, 9.848, 6.694], [1.588, 1.756, 11.321], [7.702, 5.45, 6.645], [3.76, 0.225, 9.608], [4.567, 7.088, 11.095], [9.066, 5.879, 11.908], [9.013, 9.002, 19.774], [2.747, 8.444, 12.112], [4.846, 4.311, 14.195], [6.388, 6.367, 6.446], [0.344, 9.356, 12.213], [8.786, 3.986, 9.038], [4.925, 8.612, 6.524], [10.306, 4.436, 9.208], [4.45, 1.598, 9.015], [5.206, 7.167, 7.207], [0.052, 1.248, 11.115], [5.641, 7.363, 8.772], [8.546, 9.056, 5.606], [4.29, 8.567, 11.681], [4.771, 2.083, 7.502], [7.656, 3.997, 5.911], [1.232, 4.522, 9.924], [1.164, 9.407, 5.768], [3.706, 4.853, 8.102], [9.131, 0.048, 6.009], [4.782, 4.981, 9.342], [3.899, 6.18, 7.167], [8.152, 3.744, 10.483], [9.299, 10.493, 7.639], [7.784, 4.962, 11.511], [8.562, 8.826, 14.156], [6.794, 6.163, 14.45], [9.624, 7.906, 7.725], [10.018, 10.22, 11.173], [1.633, 9.102, 14.382], [1.389, 8.419, 12.964], [9.32, 2.127, 16.647], [0.422, 7.996, 5.36], [2.494, 0.672, 10.513], [5.246, 8.919, 12.943], [5.454, 6.322, 9.995], [3.931, 3.467, 7.27], [6.352, 2.299, 7.37], [4.395, 0.877, 6.459], [0.125, 0.099, 5.302], [2.744, 9.601, 5.509], [0.083, 9.285, 20.225], [5.343, 10.259, 13.873], [9.46, 7.758, 6.09], [0.708, 6.944, 13.193], [7.792, 2.586, 6.716], [8.871, 6.288, 5.87], [4.668, 7.145, 16.235], [0.957, 7.708, 18.15], [8.91, 7.481, 19.284], [8.246, 1.367, 5.727], [6.468, 4.596, 14.178], [8.867, 2.793, 7.928], [4.485, 0.946, 13.237], [2.251, 5.004, 8.801], [7.91, 5.144, 8.251], [0.108, 5.679, 12.387], [3.472, 9.816, 8.282], [10.25, 9.462, 9.77], [9.405, 3.683, 20.415], [4.908, 9.889, 15.39], [1.498, 9.424, 24.695], [7.902, 5.904, 17.149], [4.496, 4.238, 19.636], [5.873, 6.091, 20.719], [1.868, 6.653, 15.835], [6.741, 5.925, 24.698], [2.896, 9.292, 21.078], [3.011, 6.27, 21.002], [1.813, 7.673, 22.878], [9.556, 9.428, 24.645], [9.552, 5.933, 24.652], [5.033, 4.424, 16.988], [7.767, 2.629, 21.142], [5.593, 0.676, 24.266], [4.343, 4.183, 22.685], [8.185, 5.929, 23.176], [3.442, 7.868, 19.021], [2.549, 1.02, 17.346], [4.343, 0.676, 22.68], [7.068, 4.178, 22.882], [7.945, 7.401, 15.464], [7.068, 0.677, 22.882], [6.872, 1.884, 17.376], [4.299, 5.936, 24.643], [8.167, 5.298, 20.854], [2.18, 4.978, 17.826], [5.597, 4.177, 24.269], [3.895, 0.574, 20.365], [7.067, 7.678, 22.884], [6.162, 4.056, 20.815], [1.816, 0.676, 22.878], [9.595, 0.677, 22.692], [9.555, 2.427, 24.646], [6.742, 9.428, 24.698], [1.813, 4.18, 22.872], [2.931, 9.425, 23.162], [4.3, 9.428, 24.635], [8.058, 3.71, 17.035], [0.503, 0.859, 20.677], [0.35, 0.675, 24.273], [9.594, 4.18, 22.693], [5.592, 7.677, 24.27], [0.758, 5.782, 19.922], [0.351, 4.176, 24.273], [5.558, 1.991, 20.071], [0.348, 7.674, 24.276], [8.242, 10.021, 18.719], [1.497, 5.922, 24.696], [5.45, 9.729, 20.601], [1.498, 2.429, 24.689], [1.327, 1.457, 15.825], [0.736, 2.97, 20.764], [5.042, 2.72, 18.034], [2.933, 5.927, 23.164], [8.183, 9.427, 23.174], [4.3, 2.428, 24.634], [7.335, 6.274, 19.101], [6.742, 2.427, 24.693], [7.119, 8.87, 16.517], [4.462, 0.39, 18.339], [8.185, 2.427, 23.172], [1.652, 7.693, 20.021], [2.932, 2.429, 23.16], [6.933, 4.102, 18.887], [9.558, 4.196, 18.522], [9.595, 7.674, 22.692], [10.111, 9.934, 16.694], [1.03, 8.603, 16.144], [4.754, 7.789, 20.561], [4.342, 7.676, 22.682], [2.23, 3.846, 14.966], [0.175, 5.805, 17.433], [10.002, 4.419, 15.982], [9.328, 0.899, 14.196], [9.869, 7.3, 16.006], [1.834, 1.97, 12.917], [4.798, 8.892, 17.25], [7.177, 0.657, 20.268], [6.908, 0.256, 13.98], [3.503, 5.349, 15.98], [8.306, 0.334, 16.565], [3.682, 2.452, 14.255], [4.035, 1.966, 16.316], [2.992, 2.635, 18.513], [8.525, 10.265, 11.826], [1.935, 0.547, 19.351], [6.817, 5.98, 10.743], [6.028, 7.764, 18.832], [9.457, 1.543, 19.793], [2.449, 4.234, 19.966], [0.299, 2.713, 14.593], [7.263, 3.679, 15.244], [3.098, 2.302, 21.139], [4.587, 9.729, 10.577], [2.638, 9.527, 16.956], [0.022, 4.26, 13.188]]}, "structure_after_r2SCAN": {"cell_angstrom": [10.5, 10.5, 30.0], "elements": "O O O O Si Si O Si Si Si Si O O Si O O O O Si O O O Si O O O Si Si O Si Si Si Si O O O O Si O O O Si O Si O O O O Si O O O O O O Si Si O Si O O O O O Si O O O O Si O O Hf O O O O O O O O O O O O O O Hf O Hf O Hf O O Hf O O O O O Hf Hf O Hf O O O O O Hf O Hf Hf Hf O Hf O Hf O Hf O O O O O O Hf Hf Hf O Hf O O O Hf Hf Hf O O O O Hf Hf O O Pa O O O O Pa In O Pa Pa In O O O O O O O Pa Pa O O O O O", "tags": "11100110101111110100100100100100010101110111101110000011010011101010010111211112112221122211221212112121222222211222121212121112221211212112111211111111111111111111111111", "positions_angstrom": [[1.764, 3.08, 10.479], [8.351, 9.331, 21.142], [1.155, 5.504, 11.158], [1.158, 9.436, 7.38], [10.282, 9.322, 8.186], [8.469, 10.22, 13.505], [7.085, 4.198, 12.744], [3.871, 9.848, 6.694], [1.621, 1.728, 11.336], [7.702, 5.45, 6.645], [3.783, 0.212, 9.611], [4.615, 7.069, 11.111], [9.101, 5.812, 11.921], [9.213, 8.91, 19.822], [2.772, 8.4, 12.084], [4.978, 4.287, 14.331], [6.388, 6.367, 6.446], [0.398, 9.334, 12.258], [8.786, 3.986, 9.038], [4.925, 8.612, 6.524], [10.303, 4.443, 9.225], [4.45, 1.598, 9.015], [5.206, 7.167, 7.207], [0.083, 1.206, 11.171], [5.641, 7.363, 8.772], [8.546, 9.056, 5.606], [4.322, 8.55, 11.677], [4.771, 2.083, 7.502], [7.656, 3.997, 5.911], [1.242, 4.486, 9.916], [1.164, 9.407, 5.768], [3.706, 4.853, 8.102], [9.131, 0.048, 6.009], [4.791, 4.979, 9.337], [3.899, 6.18, 7.167], [8.152, 3.714, 10.482], [9.299, 10.493, 7.639], [7.797, 4.931, 11.511], [8.68, 8.81, 14.296], [6.976, 6.12, 14.527], [9.624, 7.906, 7.725], [10.061, 10.174, 11.2], [1.741, 8.972, 14.412], [1.439, 8.365, 12.969], [9.472, 2.038, 16.606], [0.422, 7.996, 5.36], [2.534, 0.642, 10.55], [5.249, 8.878, 12.973], [5.481, 6.312, 9.988], [3.931, 3.467, 7.27], [6.352, 2.299, 7.37], [4.395, 0.877, 6.459], [0.125, 0.099, 5.302], [2.744, 9.601, 5.509], [0.277, 9.189, 20.301], [5.413, 10.191, 13.924], [9.46, 7.758, 6.09], [0.722, 6.909, 13.189], [7.792, 2.586, 6.716], [8.871, 6.288, 5.87], [4.728, 7.087, 16.284], [1.127, 7.667, 18.223], [9.095, 7.386, 19.328], [8.246, 1.367, 5.727], [6.6, 4.567, 14.243], [8.867, 2.793, 7.928], [4.554, 0.892, 13.316], [2.251, 5.004, 8.801], [7.91, 5.144, 8.251], [0.14, 5.62, 12.407], [3.472, 9.816, 8.282], [10.272, 9.448, 9.781], [9.608, 3.557, 20.487], [5.054, 9.808, 15.462], [1.718, 9.295, 24.762], [8.094, 5.813, 17.222], [4.68, 4.121, 19.754], [6.079, 5.971, 20.815], [1.967, 6.549, 15.99], [6.961, 5.796, 24.764], [3.075, 9.185, 21.138], [3.222, 6.161, 21.056], [2.033, 7.544, 22.945], [9.776, 9.299, 24.712], [9.772, 5.804, 24.719], [5.144, 4.402, 17.115], [7.958, 2.512, 21.2], [5.813, 0.547, 24.333], [4.563, 4.054, 22.752], [8.405, 5.8, 23.242], [3.626, 7.801, 19.069], [2.733, 0.964, 17.368], [4.563, 0.547, 22.746], [7.289, 4.049, 22.949], [8.105, 7.338, 15.579], [7.288, 0.548, 22.948], [7.076, 1.81, 17.433], [4.519, 5.807, 24.71], [8.359, 5.168, 20.919], [2.3, 4.829, 17.884], [5.817, 4.048, 24.336], [4.092, 0.469, 20.384], [7.287, 7.548, 22.951], [6.357, 3.944, 20.903], [2.036, 0.547, 22.944], [9.815, 0.548, 22.758], [9.775, 2.298, 24.713], [6.962, 9.298, 24.764], [2.034, 4.051, 22.939], [3.151, 9.296, 23.228], [4.52, 9.299, 24.701], [8.239, 3.629, 17.082], [0.761, 0.753, 20.766], [0.57, 0.546, 24.339], [9.814, 4.051, 22.759], [5.813, 7.548, 24.337], [0.963, 5.698, 19.955], [0.571, 4.047, 24.34], [5.75, 1.869, 20.127], [0.568, 7.545, 24.343], [8.465, 9.95, 18.765], [1.717, 5.793, 24.763], [5.633, 9.605, 20.6], [1.718, 2.3, 24.756], [1.531, 1.46, 15.849], [0.966, 2.888, 20.788], [5.244, 2.665, 18.094], [3.154, 5.798, 23.231], [8.403, 9.298, 23.24], [4.52, 2.299, 24.7], [7.521, 6.153, 19.181], [6.962, 2.298, 24.76], [7.26, 8.797, 16.63], [4.628, 0.298, 18.342], [8.405, 2.298, 23.239], [1.843, 7.622, 20.08], [3.152, 2.3, 23.226], [7.08, 4.004, 18.936], [9.694, 4.108, 18.612], [9.816, 7.545, 22.758], [10.286, 9.89, 16.738], [1.19, 8.535, 16.211], [4.943, 7.651, 20.616], [4.562, 7.546, 22.748], [2.343, 3.819, 14.967], [0.324, 5.748, 17.554], [10.181, 4.342, 16.086], [9.404, 0.846, 14.253], [10.019, 7.231, 16.122], [1.892, 1.985, 12.93], [4.955, 8.799, 17.322], [7.38, 0.543, 20.334], [6.98, 0.175, 14.004], [3.615, 5.255, 16.049], [8.472, 0.238, 16.58], [3.773, 2.418, 14.294], [4.206, 1.96, 16.359], [3.205, 2.528, 18.607], [8.576, 10.186, 11.881], [2.12, 0.439, 19.373], [6.846, 5.957, 10.738], [6.185, 7.59, 18.888], [9.691, 1.424, 19.929], [2.654, 4.125, 20.033], [0.391, 2.684, 14.668], [7.422, 3.648, 15.289], [3.275, 2.151, 21.204], [4.625, 9.718, 10.581], [2.808, 9.476, 16.975], [0.079, 4.245, 13.284]]}, "run_times": ["melt and quench of 2 cells with the learned potential PET-MAD, 64 runs (170 atoms): 4,447 to 6,312 s each on 4 vCPUs (AMD EPYC).", "r²SCAN relaxation, 128 runs (170 atoms): 335 to 3,341 s each on 16 vCPUs (AMD EPYC, Intel Xeon).", "HSE06 single point, 4 runs (170 atoms): 583 to 734 s each on 16 vCPUs (AMD EPYC)."]}